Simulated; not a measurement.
{"formula": "Rb2LiInBr6", "space_group": "Fm-3m", "property": "orbital make-up of the electronic states", "method": {"name": "r²SCAN+rVV10, with Löwdin's projections of the states", "program": "our DFT code", "known_error": "In our tests on 61 crystals, our DFT code and VASP agreed within 0.05 eV on a centre and 1 point on a share nine times in ten, but another choice of orbitals often changes a share by 10 to 60% of itself, and typically moves a centre by 0.1 eV, or by 0.3 for an early metal's d and 0.7 for a metal's p."}, "notes": ["Our DFT code projects the states on free atoms' orbitals, made orthogonal by Löwdin's method, and our own script averages over energy, so counts and shares are approximate.", "A shell's centre is the mean energy of the middle 80% of its filled states, over all its element's atoms, and its marks are the means around their 10% and 90% points. Its count includes its share of the bonds, so a formally empty shell has one too.", "Energies are from the valence-band top, and states are counted down to −17 eV. A shell may have gaps between its marks, so its centre is a mean and needn't be a level. Weight in a distant band can pull a mark far out, and the centre too.", "The shares of the highest filled and the lowest empty state are means over any states that are degenerate with them. Those within 0.3 eV can differ, since a flatter band nearby can outweigh that state.", "The rest of the states lies in shells that aren't named, such as most elements' outer s, or in no orbital, as between the atoms. Most metals' empty p shells aren't projected on, so their neighbours' counts and shares take in part of that weight.", "These states are calculated without spin–orbit coupling, which would split Br 4p, In 5p and Rb 4p.", "The remaining notes are on the crystal's structure and ground state.", "The gap of a halide in r²SCAN+rVV10 is typically 25 to 35% too narrow, by our tests."], "structure": {"cell": {"a": 10.697}, "sites": [["Rb", "8c", 0.25, 0.25, 0.25], ["Li", "4a", 0, 0, 0], ["In", "4b", 0.5, 0.5, 0.5], ["Br", "24e", 0.2508, 0, 0]], "relaxed_in": "r²SCAN+rVV10", "starting_structure": "a calculated one from the Alexandria database"}, "values": {"filled_shells": {"Rb 4p": {"electrons_per_atom": 6.0, "centre_eV": -9.35, "lower_mark_eV": -9.4, "upper_mark_eV": -9.3}, "In 5s": {"electrons_per_atom": 0.9, "centre_eV": -6.02, "lower_mark_eV": -14.1, "upper_mark_eV": -4.8}, "In 5p": {"electrons_per_atom": 1.5, "centre_eV": null, "lower_mark_eV": null, "upper_mark_eV": -2.2}, "Br 4p": {"electrons_per_atom": 5.6, "centre_eV": -1.34, "lower_mark_eV": -3.2, "upper_mark_eV": -0.4}}, "shares_within_0.3_eV_of_the_valence_band_top_percent": {"Br 4p": 99}, "shares_within_0.3_eV_of_the_conduction_band_bottom_percent": {"In 5s": 49, "Br 4p": 27, "the rest": 24}, "shares_of_the_highest_filled_state_percent": {"Br 4p": 100}, "shares_of_the_lowest_empty_state_percent": {"In 5s": 50, "Br 4p": 22, "the rest": 28}}, "ground_state": {"method": "r²SCAN+rVV10", "program": "our DFT code", "energy_above_hull_meV_per_atom": 13, "magnetic_order": "none"}, "notes_on_the_results": {"notes": ["Part of In 5p lies far down, among the s bands, which pull its lower mark down to −13.7 eV, and can pull its centre too, which comes out at −6.63 eV, so neither is given as a value.", "The highest energy at which Rb 4p holds most of the states is −9.30 eV, and the next band begins 3.80 eV above that.", "The remaining notes are on the crystal's structure and ground state.", "Another structure of this formula, one from Alexandria in space group P2_1/c, lies 7 meV per atom below the crystal."]}, "run_times": {"this_property": ["Our DFT code, r²SCAN+rVV10 single point with density of states (10 atoms, 4×4×4 k-mesh, 9×9×9 k-mesh for the density of states): 6 s on 16 vCPUs (AMD EPYC)."]}}